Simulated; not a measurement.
{"formula": "CeS3", "space_group": "Cmcm", "property": "one free layer's structure and bands, and the energy to peel it off the crystal", "method": {"name": "r²SCAN+rVV10, with HSE06 for the gap that is marked so", "program": "dft", "known_error": "In our tests its exfoliation energies lay within the wide scatter of measurements for three crystals and 35% under the one measurement for a fourth, the gaps of 11 monolayers were on average a fifth narrower than tunnelling spectra give on a substrate (which itself narrows them), and the ionisation energies of three dichalcogenides were within 0.15 eV of the usual values on a substrate, so that with the narrow gaps their affinities came out 0.4 to 0.6 eV too large, while wide-gap BN's ionisation energy was 1.5 eV too small. Those tests were all without HSE06."}, "notes": ["X lies along the layer's a, and Y along its b.", "The layer's values leave out spin–orbit coupling.", "The shortest contact between the crystal's layers is S–S.", "The layer was relaxed with about 14 Å of vacuum between its images, keeping its symmetry, and wasn't tested for distortions or unstable vibrations. Its cell is converged to about 0.3% by its stress, with any steps made between relaxations in fixed cells.", "The space group and the ground state are the bulk crystal's, as are the sizes of the errors in the later notes, though their warnings about the method hold for the layer too.", "The remaining notes are on the crystal's structure and ground state.", "r²SCAN leaves the 4f electron of trivalent Ce at the Fermi level, which can make an insulator a metal. A partly filled 4f shell has several states in r²SCAN, and a calculation can end in one that is up to 0.1 eV per atom above the lowest."], "caution": "Some of these results are doubtful; see the notes after them.", "values": {"exfoliation_energy_meV_per_Å2": 15.7, "exfoliation_energy_meV_per_atom": 43, "exfoliation_energy_from_a_better_stacking_meV_per_Å2": 17.7, "layer_band_gap_eV": 0.84, "layer_gap_is_direct": null, "layer_least_direct_gap_eV": 0.88, "layer_least_direct_gap_at": "a point 0.4 of the way from Γ to X", "layer_band_gap_hse06_eV": 1.7, "layer_ionisation_energy_eV": 6.42, "layer_electron_affinity_eV": 5.57, "layer_magnetic_order": "none", "layer_thickness_between_outermost_nuclei_Å": 6.0, "layer_strain_when_freed_percent": {"least": -0.3, "greatest": 0.2}, "layer_spacing_in_the_crystal_Å": 9.08, "shortest_contact_between_layers_Å": 3.69}, "structure": {"free_layer": {"layer_group_in_its_standard_setting": "pmmn", "cell": {"a": 4.032, "b": 5.437, "gamma": 90.0}, "columns": ["element", "x", "y", "height_Å"], "atoms": [["Ce", 0.25, 0.75, -1.368], ["Ce", 0.75, 0.25, 1.368], ["S", 0.75, 0.5611, -3.001], ["S", 0.75, 0.9389, -3.001], ["S", 0.25, 0.25, -0.564], ["S", 0.75, 0.75, 0.564], ["S", 0.25, 0.0611, 3.001], ["S", 0.25, 0.4389, 3.001]], "relaxed_in": "r²SCAN+rVV10"}, "bulk_crystal": {"cell": {"a": 5.424, "b": 18.162, "c": 4.043}, "sites": [["Ce", "4c", 0, 0.1748, 0.25], ["S", "4c", 0, 0.719, 0.25], ["S", "8g", 0.1894, 0.9149, 0.25]], "relaxed_in": "r²SCAN+rVV10", "starting_structure": "a calculated one from the Alexandria database"}}, "ground_state": {"method": "r²SCAN+rVV10", "program": "dft", "energy_above_hull_meV_per_atom": 6, "magnetic_order": "none"}, "notes_on_the_results": {"notes": ["By an estimate from runs of rigid layers, the crystal would gain 2.0 meV/Å² by sliding its layers to another stacking.", "The layer's gap comes out indirect, with its valence top at a point 0.4 of the way from Γ to X and its conduction bottom at a point 0.6 of the way from Γ to X, but by under 0.1 eV, too little for the method to settle.", "In HSE06, by the DFT code, at the same positions and without spin–orbit coupling, the layer's gap is 1.70 eV, direct or nearly so. The crystal's gap in HSE06 is 1.39 eV.", "The remaining notes are on the crystal's structure and ground state.", "The crystal lies 6 meV per atom above another structure of this formula, one built by analogy with a form of US₃, in space group P2_1/m.", "At its size, the gap in r²SCAN+rVV10 is typically 20 to 40% too narrow, by our tests, and can be under half the real one.", "Its Ce comes out tetravalent, with no moment, which is doubtful in a compound without N, O, F or Cl: in our tests Ce was trivalent in all 30 such compounds that had a gap and a measured structure, though most of their formulas ask for that. So the real crystal, if it exists, may have moments on Ce, and then a narrower gap or none, whatever the method's usual error."]}, "run_times": {"this_property": ["r²SCAN+rVV10 single point, 14 runs (8 atoms): from 8 s (48 k-points, cell with vacuum) to 18 s (192 k-points) on 4 vCPUs (AMD EPYC), summing to 3.3 min.", "r²SCAN+rVV10 single point, 8 runs (8 atoms, 192 k-points): 7 to 10 s each on 16 vCPUs (AMD EPYC), summing to 66 s.", "r²SCAN+rVV10 relaxation in a fixed cell, 4 runs (8 atoms, 48 k-points, cell with vacuum): from 8 s (5 steps) to 11 s (6 steps) on 16 vCPUs (AMD EPYC), summing to 37 s.", "r²SCAN+rVV10 single point with band energies (8 atoms, 48 k-points, bands at 83 k-points, cell with vacuum): 8 s on 16 vCPUs (AMD EPYC).", "r²SCAN+rVV10 single point with band energies (8 atoms, 48 k-points, bands at 30 k-points, cell with vacuum): 13 s on 4 vCPUs (AMD EPYC).", "HSE06 single point with band energies (8 atoms, 50 k-points, bands at 3 k-points): 99 s on 32 vCPUs (AMD EPYC).", "HSE06 single point with band energies (8 atoms, 105 k-points, bands at 3 k-points): 70 s on 16 vCPUs (AMD EPYC).", "Together these used 1.9 vCPU-hours."]}}